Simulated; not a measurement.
{"formula": "Ti5NbRh2", "space_group": "I4/mmm", "property": "magnetic moments under pressure", "method": {"name": "r²SCAN, from cells of slightly less and more volume with the shape and atoms relaxed, at 0 K", "program": "dft", "known_error": "In our tests of r²SCAN on three strongly magnetic metals, the net moment's fall with pressure was within 12% of the measured one in two of them, but three times too small in YFe₂, and in 29 crystals whose d ln m/d ln V was 1 or more, another meta-GGA found no magnetic order in half, and typically differed by a factor of two in the rest."}, "notes": ["The remaining notes are on the crystal's structure and ground state.", "r²SCAN can give a metal moments that are too large, or that the real one lacks, and can choose the wrong order."], "caution": "The crystal's structure or ground state is in some doubt; see the notes after the results.", "values": {"log_moment_slope_with_log_volume": 1.58, "hydrostatic_bulk_modulus_GPa": 161}, "structure": {"cell": {"a": 6.365, "c": 6.21}, "sites": [["Ti", "2a", 0, 0, 0], ["Ti", "8f", 0.25, 0.25, 0.25], ["Nb", "2b", 0, 0, 0.5], ["Rh", "4c", 0, 0.5, 0]], "relaxed_in": "r²SCAN", "starting_structure": "a calculated one from the Alexandria database"}, "ground_state": {"method": "r²SCAN", "program": "dft", "energy_above_hull_meV_per_atom": 68, "magnetic_order": "antiferromagnetic"}, "notes_on_the_results": {"notes": ["With 2% less and more volume (steps of 0.02 in ln V), and the shape and atoms relaxed, in the same magnetic order, the pressure changes by +3.34 and −3.08 GPa, which is a bulk modulus of 161 GPa. Each 1% of volume changes a by 0.33% and c by 0.34%.", "The integral of the spin density's size, which is 0.34 μB per atom, changes by −3.13% when squeezed and by +3.18% when stretched, so d ln m/d ln V is 1.58.", "The remaining notes are on the crystal's structure and ground state.", "The crystal's relaxation began in space group I4mm with 8 atoms in the primitive cell, and ended within 0.03 Å of the higher symmetry of space group I4/mmm.", "In its magnetic order, a distortion strains the crystal by up to 0.5%, which is averaged out in the structure that is given."]}, "run_times": {"this_property": ["r²SCAN relaxation in a fixed cell, 8 runs (16 atoms, 360 k-points, spin-polarised, 1 step): 34 to 96 s each on 16 vCPUs, summing to 6.6 min."]}}